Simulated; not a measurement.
{"material": "amorphous Tm₂O₃ on InP", "family": "amorphous insulators on silicon, germanium and other cubic channels", "design": {"channel": "InP", "host": "Tm", "guest": null, "share": 0.4, "nitrogen": 0}, "what": "one periodic stack of amorphous Tm₂O₃ and InP(001), with two interfaces", "formula": "In48Tm54O93P40", "method": "A stack is periodic, with two abrupt interfaces on InP(001), and has no native oxide, interlayer, hydrogen or fixed charge. Both of the channel's faces end in In. The insulator has just enough extra anions to take the electrons of the faces' cut bonds. The insulator was melted and quenched between the faces by the learned potential PET-MAD, with every mass set to 25 u, under restraints that keep the channel whole, its back bonds free of anions, the anions apart and the film unpolarised. Then r²SCAN relaxed it for up to about eight steps at one k-point, with the channel's inner planes held, and lined up the two sides by the potentials at their atoms. The insulator's edges are medians over 6 cells of the glass alone, which PET-MAD quenched and r²SCAN relaxed. They are from PBE0 with 1/ε∞ of exact exchange, in one snapshot of PET-MAD's zero-point and 300 K vibrations. The channel's edges are HSE06's at r²SCAN's lattice, with the valence edge raised as spin–orbit coupling raises r²SCAN's. The code is our DFT code, but for the channel's lattice and spin–orbit shift and the glass's ε∞, which are VASP's.", "check_against_measurements": {"summary": "This method failed its check, against internal photoemission from one group on 12 channels and photoemission from seven groups on silicon. Between channels, a change in the insulator's conduction edge over the channel's valence edge was 0.68 eV off (root mean square), where 0.5 was allowed and predicting no change gives 0.70. A change of insulator was 0.69 eV off for electrons, against 0.64, and 0.87 for holes, against 0.92. Without silica, both were about twice as far off as predicting no change. Against internal photoemission, the conduction edges of insulators other than silica lay 0.5 eV too low on silicon, on average, and 0.5 eV too high on germanium. Barriers for holes were 0.7 eV too high on average, and Al₂O₃'s and HfO₂'s on silicon 0.9 to 2.3 eV too high. Nine of the alloy channels weren't compared, SiGe among them. The channel's gap, which the barrier for electrons subtracts, is unchecked, as are the density, the permittivity and the bonds.", "properties": {}}, "known_limit": "Where our DFT code holds a lanthanide's 4f shell in the core, it uses pslibrary's PAW files with an added f projector. That projector was set by agreement with VASP, so a repeat in VASP isn't wholly independent.", "caveats": ["The potential feels no long-range field, and it sets where the ions near the interface end up, and so the interface's dipole. Melting eight pairs again in r²SCAN moved their mean barriers by up to 0.7 eV, and the standard errors leave that out.", "A stack has a gap if r²SCAN gives it over 0.3 eV at its one k-point. The others are averaged in, and the mean is unsound if they are the majority.", "The learned potential treated Tm as Lu. DFT has Tm with its 4f shell in the core, so the edges leave out any 4f levels.", "By our own rule, a cell is partly crystallised if its cations' strongest Bragg peak is over half a perfect crystal's. Glassy ones have 0.15 to 0.4 of it, and some lie between.", "The hybrid's gaps of these glasses can miss those of real films by about 2 eV either way. Silica's is 9.9 eV against a measured 8.9 (Afanas'ev and Stesmans, 2000)."], "this_stack": {"electron_barrier_ev": 2.524, "hole_barrier_ev": 1.803, "r2scan_gap_at_one_k_point_ev": 1.47}, "mean_of_all_stacks": {"electron_barrier_ev": 2.398, "hole_barrier_ev": 1.93, "percent_with_a_gap": 100.0}, "partly_crystallised": false, "strongest_bragg_peak_of_the_cations": 0.391, "mean_atom_of_the_channel_faces": {"bonds_to_insulator_anions": 2.438, "bonds_to_insulator_cations": 0.062, "bonds_along_the_face": 0.0, "share_with_under_four_bonds": 0.0}, "largest_force_left_ev_angstrom": 0.063, "quench_ps": 14.1, "structure_from_learned_potential": {"lattice_angstrom": [[11.81, 0.0, 0.0], [0.0, 11.81, 0.0], [0.0, 0.0, 31.087]], "sites_fractional": [["In", 0.007, 0.0073, 0.48], ["In", 0.2753, 0.2396, 0.4922], ["In", 0.9712, 0.4763, 0.4729], ["In", 0.2793, 0.7585, 0.474], ["In", 0.5026, 0.0223, 0.4805], ["In", 0.7557, 0.2531, 0.4632], ["In", 0.4821, 0.4931, 0.4746], ["In", 0.7643, 0.7643, 0.4762], ["P", 0.1285, 0.3652, 0.4353], ["P", 0.3744, 0.1322, 0.4282], ["P", 0.1265, 0.8708, 0.4322], ["P", 0.3746, 0.6222, 0.4241], ["P", 0.6224, 0.3862, 0.4265], ["P", 0.8836, 0.1176, 0.4249], ["P", 0.6246, 0.8808, 0.4308], ["P", 0.8687, 0.6237, 0.4276], ["In", 0.007, 0.2533, 0.3806], ["In", 0.2512, 0.0017, 0.382], ["In", 0.0008, 0.7497, 0.3812], ["In", 0.2405, 0.4926, 0.3811], ["In", 0.4986, 0.2505, 0.3799], ["In", 0.7479, 0.9969, 0.3796], ["In", 0.5057, 0.7545, 0.3802], ["In", 0.7496, 0.5037, 0.3779], ["P", 0.125, 0.125, 0.3324], ["P", 0.375, 0.375, 0.3324], ["P", 0.125, 0.625, 0.3324], ["P", 0.375, 0.875, 0.3324], ["P", 0.625, 0.125, 0.3324], ["P", 0.875, 0.375, 0.3324], ["P", 0.625, 0.625, 0.3324], ["P", 0.875, 0.875, 0.3324], ["In", 0.0, 0.0, 0.2849], ["In", 0.25, 0.25, 0.2849], ["In", 0.0, 0.5, 0.2849], ["In", 0.25, 0.75, 0.2849], ["In", 0.5, 0.0, 0.2849], ["In", 0.75, 0.25, 0.2849], ["In", 0.5, 0.5, 0.2849], ["In", 0.75, 0.75, 0.2849], ["P", 0.125, 0.375, 0.2374], ["P", 0.375, 0.125, 0.2374], ["P", 0.125, 0.875, 0.2374], ["P", 0.375, 0.625, 0.2374], ["P", 0.625, 0.375, 0.2374], ["P", 0.875, 0.125, 0.2374], ["P", 0.625, 0.875, 0.2374], ["P", 0.875, 0.625, 0.2374], ["In", 0.0, 0.25, 0.1899], ["In", 0.25, 0.0, 0.1899], ["In", 0.0, 0.75, 0.1899], ["In", 0.25, 0.5, 0.1899], ["In", 0.5, 0.25, 0.1899], ["In", 0.75, 0.0, 0.1899], ["In", 0.5, 0.75, 0.1899], ["In", 0.75, 0.5, 0.1899], ["P", 0.125, 0.125, 0.1425], ["P", 0.375, 0.375, 0.1425], ["P", 0.125, 0.625, 0.1425], ["P", 0.375, 0.875, 0.1425], ["P", 0.625, 0.125, 0.1425], ["P", 0.875, 0.375, 0.1425], ["P", 0.625, 0.625, 0.1425], ["P", 0.875, 0.875, 0.1425], ["In", 0.0063, 0.9945, 0.0939], ["In", 0.2596, 0.2414, 0.0961], ["In", 1.0, 0.5033, 0.0945], ["In", 0.2458, 0.7525, 0.0937], ["In", 0.4974, 0.0028, 0.0933], ["In", 0.7598, 0.2405, 0.0971], ["In", 0.5027, 0.4984, 0.0978], ["In", 0.749, 0.7528, 0.0946], ["P", 0.1315, 0.3667, 0.0506], ["P", 0.3961, 0.1426, 0.0429], ["P", 0.1448, 0.8917, 0.0418], ["P", 0.3718, 0.6125, 0.0503], ["P", 0.6444, 0.3819, 0.0554], ["P", 0.8709, 0.1127, 0.0454], ["P", 0.6188, 0.8752, 0.0432], ["P", 0.8824, 0.6397, 0.0472], ["In", 0.0203, 0.2271, 0.0073], ["In", 0.2722, 0.0344, 0.9893], ["In", 0.993, 0.7875, 0.9992], ["In", 0.2879, 0.453, 0.0049], ["In", 0.5511, 0.2695, 0.9974], ["In", 0.7346, 0.0063, 0.9922], ["In", 0.4896, 0.7385, 0.0032], ["In", 0.7521, 0.5015, 0.0013], ["O", 0.3461, 0.39, 0.6126], ["Tm", 0.6525, 0.9068, 0.7158], ["Tm", 0.1569, 0.9224, 0.8148], ["O", 0.6422, 0.14, 0.9594], ["Tm", 0.0383, 0.7575, 0.5325], ["Tm", 0.4398, 0.882, 0.902], ["Tm", 0.2392, 0.5023, 0.6584], ["O", 0.036, 0.9213, 0.6673], ["O", 0.5692, 0.2671, 0.7785], ["O", 0.2207, 0.7022, 0.5342], ["O", 0.7302, 0.011, 0.8517], ["O", 0.3852, 0.0767, 0.6962], ["Tm", 0.7384, 0.3187, 0.7411], ["O", 0.7185, 0.1895, 0.5767], ["O", 0.6356, 0.1568, 0.4979], ["O", 0.9305, 0.0821, 0.5362], ["Tm", 0.7712, 0.776, 0.5957], ["Tm", 0.9804, 0.7396, 0.6668], ["Tm", 0.9532, 0.0298, 0.7146], ["O", 0.7968, 0.7224, 0.6603], ["O", 0.9564, 0.2954, 0.9499], ["Tm", 0.6406, 0.1208, 0.8136], ["Tm", 0.7477, 0.7276, 0.9452], ["Tm", 0.131, 0.2854, 0.7351], ["O", 0.3658, 0.6246, 0.6103], ["O", 0.2774, 0.6527, 0.7855], ["Tm", 0.9874, 0.5414, 0.5909], ["Tm", 0.5666, 0.385, 0.8312], ["Tm", 0.9198, 0.3208, 0.8172], ["Tm", 0.9561, 0.2895, 0.6526], ["O", 0.3884, 0.5727, 0.8973], ["O", 0.8817, 0.4158, 0.8798], ["O", 0.7394, 0.4103, 0.8041], ["O", 0.5906, 0.9582, 0.5376], ["O", 0.5797, 0.54, 0.6474], ["O", 0.1544, 0.6808, 0.6614], ["Tm", 0.6954, 0.1565, 0.6449], ["O", 0.6164, 0.8241, 0.9144], ["O", 0.0215, 0.6982, 0.7347], ["O", 0.9513, 0.5386, 0.6621], ["O", 0.6694, 0.3828, 0.9549], ["O", 0.2981, 0.7916, 0.8698], ["Tm", 0.003, 0.4745, 0.9277], ["Tm", 0.9694, 0.5143, 0.7314], ["O", 0.8637, 0.5651, 0.9548], ["O", 0.3766, 0.8898, 0.5004], ["O", 0.7771, 0.3495, 0.6428], ["O", 0.9381, 0.3329, 0.7276], ["O", 0.2806, 0.0552, 0.821], ["Tm", 0.3363, 0.4743, 0.7569], ["O", 0.3521, 0.6012, 0.7035], ["O", 0.466, 0.6019, 0.5287], ["O", 0.7803, 0.55, 0.5874], ["Tm", 0.7765, 0.365, 0.5732], ["Tm", 0.4735, 0.6944, 0.6618], ["Tm", 0.4935, 0.1589, 0.9018], ["O", 0.1398, 0.3381, 0.664], ["Tm", 0.5103, 0.3706, 0.644], ["Tm", 0.5033, 0.8069, 0.5462], ["O", 0.8155, 0.9495, 0.5963], ["O", 0.0497, 0.1708, 0.606], ["O", 0.8693, 0.869, 0.8353], ["Tm", 0.6934, 0.8342, 0.8502], ["O", 0.4977, 0.532, 0.791], ["Tm", 0.2331, 0.7277, 0.7228], ["Tm", 0.2368, 0.6839, 0.9233], ["Tm", 0.1254, 0.5781, 0.8148], ["O", 0.0118, 0.9654, 0.778], ["Tm", 0.0239, 0.2393, 0.5417], ["O", 0.6828, 0.7203, 0.5332], ["O", 0.6125, 0.2618, 0.693], ["O", 0.0652, 0.7563, 0.8272], ["O", 0.7499, 0.6947, 0.7982], ["Tm", 0.2301, 0.9933, 0.6916], ["O", 0.8645, 0.1343, 0.6697], ["O", 0.613, 0.9981, 0.6606], ["O", 0.9985, 0.5833, 0.5236], ["O", 0.847, 0.8698, 0.9681], ["O", 0.1466, 0.1052, 0.5087], ["O", 0.1221, 0.1154, 0.9708], ["O", 0.152, 0.4806, 0.7379], ["Tm", 0.9148, 0.7963, 0.7772], ["O", 0.9056, 0.1909, 0.871], ["O", 0.5075, 0.19, 0.6162], ["O", 0.957, 0.5103, 0.8022], ["O", 0.1936, 0.5059, 0.9534], ["O", 0.5921, 0.3971, 0.5723], ["O", 0.0811, 0.2517, 0.8015], ["O", 0.0469, 0.9891, 0.8721], ["Tm", 0.5288, 0.2365, 0.549], ["O", 0.0732, 0.753, 0.9409], ["Tm", 0.7823, 0.2827, 0.9123], ["O", 0.4013, 0.3777, 0.6985], ["O", 0.2649, 0.4491, 0.8247], ["O", 0.1706, 0.2763, 0.8887], ["Tm", 0.8979, 0.0451, 0.8284], ["O", 0.4968, 0.0348, 0.8548], ["O", 0.584, 0.7489, 0.6067], ["O", 0.8239, 0.9037, 0.7329], ["O", 0.9006, 0.8592, 0.5043], ["O", 0.3744, 0.7791, 0.9559], ["O", 0.8696, 0.3423, 0.5058], ["O", 0.3805, 0.8842, 0.5877], ["Tm", 0.7643, 0.5401, 0.6582], ["Tm", 0.7977, 0.5535, 0.8452], ["Tm", 0.2448, 0.7587, 0.6073], ["Tm", 0.9814, 0.812, 0.8837], ["O", 0.3033, 0.2793, 0.7629], ["Tm", 0.2237, 0.2461, 0.6132], ["O", 0.1115, 0.12, 0.7103], ["O", 0.6313, 0.5189, 0.874], ["O", 0.8098, 0.1779, 0.7854], ["O", 0.401, 0.3686, 0.5116], ["O", 0.9551, 0.3636, 0.587], ["Tm", 0.2534, 0.2343, 0.8263], ["O", 0.962, 0.7321, 0.5941], ["O", 0.507, 0.8062, 0.8291], ["O", 0.2613, 0.893, 0.7559], ["Tm", 0.2698, 0.9954, 0.5492], ["O", 0.1618, 0.5322, 0.5965], ["O", 0.2668, 0.069, 0.6186], ["O", 0.567, 0.0073, 0.7645], ["O", 0.423, 0.3809, 0.9669], ["Tm", 0.3072, 0.5017, 0.5589], ["Tm", 0.5387, 0.5036, 0.9311], ["O", 0.3904, 0.1271, 0.5317], ["O", 0.1919, 0.3114, 0.5484], ["Tm", 0.0576, 0.155, 0.9074], ["Tm", 0.4029, 0.6584, 0.834], ["Tm", 0.9916, 0.9985, 0.6022], ["O", 0.1209, 0.557, 0.8821], ["O", 0.4117, 0.3, 0.8698], ["Tm", 0.5983, 0.5797, 0.5759], ["O", 0.3253, 0.8319, 0.6696], ["O", 0.7563, 0.5042, 0.7254], ["O", 0.575, 0.745, 0.7186], ["Tm", 0.4203, 0.9497, 0.7968], ["O", 0.8214, 0.709, 0.8856], ["O", 0.121, 0.8963, 0.5701], ["O", 0.3827, 0.0345, 0.9361], ["Tm", 0.4448, 0.0213, 0.6333], ["Tm", 0.637, 0.6122, 0.7568], ["Tm", 0.7524, 0.041, 0.5417], ["O", 0.6401, 0.2436, 0.8701], ["Tm", 0.4533, 0.2216, 0.7275], ["Tm", 0.2742, 0.4249, 0.8926], ["O", 0.615, 0.6208, 0.9755]]}, "structure_after_r2scan": {"lattice_angstrom": [[11.81, 0.0, 0.0], [0.0, 11.81, 0.0], [0.0, 0.0, 31.087]], "sites_fractional": [["In", 0.0023, 0.0099, 0.4799], ["In", 0.2734, 0.2349, 0.491], ["In", 0.9643, 0.4773, 0.4719], ["In", 0.27, 0.756, 0.473], ["In", 0.4945, 0.0184, 0.4794], ["In", 0.7517, 0.2511, 0.4616], ["In", 0.4769, 0.4901, 0.4735], ["In", 0.757, 0.7609, 0.4757], ["P", 0.1255, 0.366, 0.4357], ["P", 0.3713, 0.1313, 0.4266], ["P", 0.1205, 0.8727, 0.4314], ["P", 0.3701, 0.6211, 0.4234], ["P", 0.6201, 0.3867, 0.4257], ["P", 0.881, 0.1173, 0.4237], ["P", 0.6202, 0.8796, 0.43], ["P", 0.865, 0.6249, 0.4263], ["In", 0.0066, 0.2531, 0.3811], ["In", 0.2486, 0.9995, 0.3821], ["In", 0.9996, 0.7491, 0.3811], ["In", 0.238, 0.4906, 0.3814], ["In", 0.4979, 0.2495, 0.38], ["In", 0.7458, 0.9945, 0.3798], ["In", 0.5031, 0.7521, 0.3805], ["In", 0.7484, 0.5023, 0.3775], ["P", 0.125, 0.125, 0.3324], ["P", 0.375, 0.375, 0.3324], ["P", 0.125, 0.625, 0.3324], ["P", 0.375, 0.875, 0.3324], ["P", 0.625, 0.125, 0.3324], ["P", 0.875, 0.375, 0.3324], ["P", 0.625, 0.625, 0.3324], ["P", 0.875, 0.875, 0.3324], ["In", 0.0, 0.0, 0.2849], ["In", 0.25, 0.25, 0.2849], ["In", 0.0, 0.5, 0.2849], ["In", 0.25, 0.75, 0.2849], ["In", 0.5, 0.0, 0.2849], ["In", 0.75, 0.25, 0.2849], ["In", 0.5, 0.5, 0.2849], ["In", 0.75, 0.75, 0.2849], ["P", 0.125, 0.375, 0.2374], ["P", 0.375, 0.125, 0.2374], ["P", 0.125, 0.875, 0.2374], ["P", 0.375, 0.625, 0.2374], ["P", 0.625, 0.375, 0.2374], ["P", 0.875, 0.125, 0.2374], ["P", 0.625, 0.875, 0.2374], ["P", 0.875, 0.625, 0.2374], ["In", 0.0, 0.25, 0.1899], ["In", 0.25, 0.0, 0.1899], ["In", 0.0, 0.75, 0.1899], ["In", 0.25, 0.5, 0.1899], ["In", 0.5, 0.25, 0.1899], ["In", 0.75, 0.0, 0.1899], ["In", 0.5, 0.75, 0.1899], ["In", 0.75, 0.5, 0.1899], ["P", 0.125, 0.125, 0.1425], ["P", 0.375, 0.375, 0.1425], ["P", 0.125, 0.625, 0.1425], ["P", 0.375, 0.875, 0.1425], ["P", 0.625, 0.125, 0.1425], ["P", 0.875, 0.375, 0.1425], ["P", 0.625, 0.625, 0.1425], ["P", 0.875, 0.875, 0.1425], ["In", 0.0067, 0.9937, 0.0938], ["In", 0.2594, 0.2413, 0.0957], ["In", 0.999, 0.5041, 0.0944], ["In", 0.2466, 0.7511, 0.0935], ["In", 0.4972, 0.0027, 0.0933], ["In", 0.7602, 0.2396, 0.0972], ["In", 0.5017, 0.4989, 0.0977], ["In", 0.7492, 0.7522, 0.0943], ["P", 0.1284, 0.3648, 0.0503], ["P", 0.3954, 0.1413, 0.0422], ["P", 0.1453, 0.8906, 0.0417], ["P", 0.37, 0.6096, 0.0494], ["P", 0.6422, 0.3794, 0.0559], ["P", 0.8682, 0.1091, 0.0453], ["P", 0.6169, 0.8734, 0.0432], ["P", 0.8807, 0.6384, 0.0465], ["In", 0.0196, 0.2213, 0.0073], ["In", 0.2715, 0.0291, 0.9894], ["In", 0.9918, 0.7868, 0.9994], ["In", 0.2862, 0.4479, 0.0044], ["In", 0.5513, 0.2676, 0.997], ["In", 0.7331, 0.0015, 0.9921], ["In", 0.4899, 0.7353, 0.0024], ["In", 0.7499, 0.495, 0.0013], ["O", 0.3435, 0.3833, 0.6133], ["Tm", 0.6456, 0.8992, 0.7157], ["Tm", 0.1525, 0.9151, 0.8132], ["O", 0.6434, 0.137, 0.9586], ["Tm", 0.0249, 0.7637, 0.532], ["Tm", 0.4376, 0.8741, 0.9011], ["Tm", 0.2302, 0.4961, 0.6571], ["O", 0.0298, 0.9151, 0.667], ["O", 0.5674, 0.2608, 0.7783], ["O", 0.2066, 0.7098, 0.5326], ["O", 0.7248, 0.9988, 0.8494], ["O", 0.3808, 0.0676, 0.6935], ["Tm", 0.734, 0.3098, 0.7408], ["O", 0.7123, 0.1824, 0.5729], ["O", 0.6322, 0.151, 0.4941], ["O", 0.9264, 0.0852, 0.5354], ["Tm", 0.7603, 0.774, 0.5961], ["Tm", 0.9738, 0.7355, 0.666], ["Tm", 0.9479, 0.0256, 0.7141], ["O", 0.7902, 0.7143, 0.6597], ["O", 0.953, 0.285, 0.9497], ["Tm", 0.6355, 0.1128, 0.8132], ["Tm", 0.7484, 0.7211, 0.946], ["Tm", 0.1263, 0.2762, 0.734], ["O", 0.361, 0.6176, 0.6084], ["O", 0.2741, 0.6439, 0.7845], ["Tm", 0.9817, 0.5395, 0.5887], ["Tm", 0.5623, 0.3778, 0.831], ["Tm", 0.9152, 0.3112, 0.8176], ["Tm", 0.9537, 0.2869, 0.6499], ["O", 0.3842, 0.5662, 0.8972], ["O", 0.878, 0.4065, 0.8798], ["O", 0.7349, 0.4028, 0.804], ["O", 0.5824, 0.9548, 0.5359], ["O", 0.5747, 0.5323, 0.6462], ["O", 0.1468, 0.6737, 0.6598], ["Tm", 0.6953, 0.144, 0.6413], ["O", 0.6137, 0.8145, 0.9146], ["O", 0.0157, 0.6886, 0.7333], ["O", 0.9464, 0.5281, 0.6602], ["O", 0.6648, 0.377, 0.9547], ["O", 0.2941, 0.7836, 0.8699], ["Tm", 0.0003, 0.4647, 0.9274], ["Tm", 0.9637, 0.5048, 0.7302], ["O", 0.8612, 0.5549, 0.9547], ["O", 0.37, 0.8859, 0.498], ["O", 0.7706, 0.3392, 0.6402], ["O", 0.934, 0.3216, 0.7251], ["O", 0.2757, 0.048, 0.8201], ["Tm", 0.3343, 0.464, 0.7555], ["O", 0.3448, 0.5911, 0.7019], ["O", 0.4585, 0.5977, 0.5268], ["O", 0.7727, 0.5436, 0.5859], ["Tm", 0.7707, 0.3589, 0.5706], ["Tm", 0.4663, 0.6863, 0.6611], ["Tm", 0.49, 0.1526, 0.902], ["O", 0.1375, 0.3306, 0.663], ["Tm", 0.5103, 0.3592, 0.6439], ["Tm", 0.4949, 0.8008, 0.5441], ["O", 0.8054, 0.9483, 0.5941], ["O", 0.0505, 0.1725, 0.6032], ["O", 0.8671, 0.8582, 0.8355], ["Tm", 0.6909, 0.8222, 0.8501], ["O", 0.4935, 0.5242, 0.7908], ["Tm", 0.2264, 0.7184, 0.7221], ["Tm", 0.2342, 0.6762, 0.9239], ["Tm", 0.1214, 0.5683, 0.814], ["O", 0.0058, 0.9576, 0.7771], ["Tm", 0.0232, 0.2407, 0.5396], ["O", 0.6762, 0.7176, 0.5323], ["O", 0.6128, 0.2452, 0.6923], ["O", 0.0622, 0.7481, 0.8244], ["O", 0.746, 0.6865, 0.7977], ["Tm", 0.2259, 0.9834, 0.6897], ["O", 0.8718, 0.1208, 0.6616], ["O", 0.6104, 0.9875, 0.6595], ["O", 0.987, 0.5873, 0.5215], ["O", 0.8449, 0.8674, 0.9684], ["O", 0.143, 0.1057, 0.5062], ["O", 0.1211, 0.1097, 0.9711], ["O", 0.1477, 0.4719, 0.7368], ["Tm", 0.9098, 0.7879, 0.7763], ["O", 0.8999, 0.1807, 0.8714], ["O", 0.5058, 0.1796, 0.6144], ["O", 0.9521, 0.4998, 0.8015], ["O", 0.192, 0.4983, 0.9528], ["O", 0.585, 0.3902, 0.5705], ["O", 0.076, 0.2425, 0.8005], ["O", 0.0438, 0.98, 0.8713], ["Tm", 0.5275, 0.2268, 0.5474], ["O", 0.0712, 0.7484, 0.9419], ["Tm", 0.7772, 0.2726, 0.913], ["O", 0.4079, 0.3675, 0.6996], ["O", 0.2612, 0.4408, 0.8247], ["O", 0.1635, 0.2704, 0.8881], ["Tm", 0.894, 0.035, 0.828], ["O", 0.4909, 0.0288, 0.8544], ["O", 0.5747, 0.7436, 0.6057], ["O", 0.8182, 0.898, 0.7323], ["O", 0.885, 0.8667, 0.5027], ["O", 0.3734, 0.7718, 0.9554], ["O", 0.8655, 0.3413, 0.5033], ["O", 0.3714, 0.8765, 0.5855], ["Tm", 0.7592, 0.531, 0.6568], ["Tm", 0.7952, 0.5442, 0.845], ["Tm", 0.2383, 0.748, 0.6054], ["Tm", 0.9823, 0.7996, 0.8823], ["O", 0.299, 0.2704, 0.762], ["Tm", 0.2235, 0.2374, 0.6127], ["O", 0.1081, 0.1111, 0.7088], ["O", 0.6272, 0.5134, 0.8736], ["O", 0.8068, 0.1692, 0.7844], ["O", 0.3998, 0.3619, 0.509], ["O", 0.9495, 0.362, 0.5846], ["Tm", 0.2481, 0.2276, 0.8256], ["O", 0.9523, 0.7288, 0.5936], ["O", 0.5034, 0.7994, 0.829], ["O", 0.2565, 0.8855, 0.7544], ["Tm", 0.2611, 0.9893, 0.5482], ["O", 0.1577, 0.5283, 0.5937], ["O", 0.2626, 0.0595, 0.6171], ["O", 0.5557, 0.0069, 0.7627], ["O", 0.4201, 0.3753, 0.9662], ["Tm", 0.3048, 0.4864, 0.5585], ["Tm", 0.536, 0.5004, 0.9311], ["O", 0.384, 0.1213, 0.5298], ["O", 0.1944, 0.3103, 0.5476], ["Tm", 0.0533, 0.146, 0.9075], ["Tm", 0.3984, 0.6496, 0.8335], ["Tm", 0.9796, 0.0047, 0.6042], ["O", 0.1146, 0.5542, 0.882], ["O", 0.4084, 0.2934, 0.8698], ["Tm", 0.5909, 0.573, 0.575], ["O", 0.3203, 0.821, 0.6683], ["O", 0.7544, 0.4951, 0.7245], ["O", 0.5686, 0.7365, 0.7183], ["Tm", 0.4147, 0.9416, 0.7961], ["O", 0.8193, 0.6997, 0.8858], ["O", 0.1048, 0.9026, 0.568], ["O", 0.3813, 0.0265, 0.9366], ["Tm", 0.4421, 0.0107, 0.6315], ["Tm", 0.6333, 0.6028, 0.7561], ["Tm", 0.7498, 0.0315, 0.5368], ["O", 0.6364, 0.235, 0.8698], ["Tm", 0.4528, 0.2073, 0.7278], ["Tm", 0.2722, 0.4164, 0.8926], ["O", 0.614, 0.6161, 0.976]]}, "definitions": "The barrier for holes is the channel's valence edge less the insulator's, and that for electrons is the insulator's conduction edge less the channel's. By our own rule, the glass's valence edge passes over one filled level for every 20 anions, which in oxides usually puts it 0.2 to 0.7 eV under the highest, and with nitrogen can put it further. Its conduction edge passes over up to as many empty levels that are spread over fewer than ten atoms.", "run_times": ["r²SCAN and HSE06 on the channel's crystal in our DFT code (8 atoms): 28 s on 16 vCPUs (AMD EPYC).", "melt, quench and vibrations of the glass with PET-MAD, 6 runs (100 atoms): 1,040 to 2,305 s each on 4 vCPUs (AMD EPYC, Intel Xeon).", "r²SCAN relaxation of the glass in our DFT code, 6 runs (100 atoms): 101 to 878 s each on 16 vCPUs (AMD EPYC, Intel Xeon).", "levels of the glass in our DFT code, once with HSE06 and twice with dielectric-dependent PBE0, 6 runs (100 atoms): 205 to 472 s each on 16 vCPUs (AMD EPYC, Intel Xeon).", "melt and quench of the insulator on the channel with PET-MAD, 10 runs (235 atoms): 949 to 1,345 s each on 16 vCPUs (AMD EPYC, Intel Xeon).", "r²SCAN relaxation of the stack in our DFT code, 10 runs (235 atoms): 316 to 780 s each on 16 vCPUs (AMD EPYC, Intel Xeon)."]}